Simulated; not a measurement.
{"formula": "MnO2", "space_group": "P4_2/mnm", "property": "magnetic ground state among collinear orders", "method": {"name": "r²SCAN+U (U = 1.7 eV on Mn)", "program": "dft", "known_error": "On oxides and halides with a U in our tests, it told rightly whether a magnet has a net moment or is an antiferromagnet in 158 of 184, missed measured ordered moments by 0.3 μB on average, and gave an order to 10 of 11 that really have none."}, "notes": ["The moments are spins alone, and a site's is that within a sphere whose radius is about 0.4 of its atom's shortest bond.", "In our tests on oxides, the gap in r²SCAN with a U missed measured ones by 0.5 eV on average, and was about as often too wide as too narrow."], "caution": "Some of these results are doubtful; see the notes after them.", "structure": {"cell": {"a": 4.387, "c": 2.879}, "sites": [["Mn", "2a", 0, 0, 0], ["O", "4f", 0.3052, 0.3052, 0]], "relaxed_in": "r²SCAN+U (U = 1.7 eV on Mn)", "starting_structure": "a measured one from the Crystallography Open Database"}, "values": {"magnetic_order": "antiferromagnetic", "kind_of_order_is_decided_in_this_method": true, "net_moment_μB_per_formula_unit": 0.0, "site_moments_μB": {"Mn": [2.52, -2.52]}, "list_of_orders": [{"order": "the ground state's order (spins opposed in none of the Mn–Mn pairs at 2.88 Å, all at 3.43 Å and none at 4.40 Å)", "energy_meV_per_magnetic_atom": -30}, {"order": "spins opposed in half of the Mn–Mn pairs at 2.88 Å, 3/4 at 3.43 Å and 1/4 at 4.40 Å", "energy_meV_per_magnetic_atom": -30}, {"order": "spins opposed in half of the Mn–Mn pairs at 2.88 Å, 3/4 at 3.43 Å and none at 4.40 Å", "energy_meV_per_magnetic_atom": -27}, {"order": "spins opposed in all of the Mn–Mn pairs at 2.88 Å, half at 3.43 Å and half at 4.40 Å", "energy_meV_per_magnetic_atom": -26}, {"order": "parallel spins", "energy_meV_per_magnetic_atom": 0}]}, "measured": ["The measured magnetic order is antiferromagnetic, in a screw-type helix, at low temperature (quoted by Mahajan et al., arXiv:2106.00520, 2021).", "The measured ordered moment of its Mn atoms is 2.34 μB (quoted by Okabe et al., arXiv:2401.02109, 2024).", "A real order can be non-collinear, or repeat over a longer distance than any of the few arrangements that are calculated.", "An ordered moment that is measured by neutrons includes the orbital part, and in an antiferromagnet is lowered by zero-point fluctuations of the spins, while a calculated one is the spin within a sphere."], "ground_state": {"method": "r²SCAN+U", "program": "dft", "energy_above_hull_meV_per_atom": 0}, "notes_on_the_results": {"notes": ["By their coarse meshes of k-points, the list's energies can be several meV off.", "Spins are parallel out to 2.88 Å, and opposed in all of the Mn–Mn pairs at 3.42 Å and in none at 4.39 Å. The spins form alternating (100) layers, 2.2 Å apart.", "This is the lowest state found from 16 collinear starts. The list's distances and energies, per Mn, are from rougher runs with fewer k-points, on the structure relaxed from parallel spins. With the two compared states relaxed and with the full k-points, this state lies 31 meV per Mn below parallel spins. The list leaves out further states, from −22 up. In the list, the state at 0 is a metal."]}}